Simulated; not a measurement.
{"film": "amorphous In–Ga oxide (In:Ga = 1:2)", "defect": "one H in an oxygen vacancy", "method": "Plane-wave PAW DFT in VASP 6.6.1, with the potentials In_d, Ga_d_GW, Zn, O and H, at 450 eV, in a periodic amorphous cell of about 72 metal atoms, made self-consistent at the one k-point (¼, ¼, ¼). Each run begins with a rough one in PBEsol, which in a charged cell gives a BRMIX warning, as it starts from neutral atoms. Every run is a single point at a structure that r²SCAN relaxed in our DFT code, in a cell that a learned potential had quenched. A defect's structure is a minimum from a search about one site. It needn't be the lowest there, nor its charge the stable one. The cell has one defect for about 100 O, and a uniform background cancels any charge. Its O are matched to the perfect film's by the least movement, which also names any vacant site, and a distance from the defect is from the nearest of that site and its H. r²SCAN and LAK are meta-GGAs, and HSE06 is a screened hybrid. A quadrupole coupling, as NMR sees it, is C_Q = eQV_zz/h, where V_zz is the largest principal value in size of the electric field gradient at the nucleus, with the atoms at rest and no spin. η is that tensor's asymmetry, from 0 to 1, and near 1 the sign of C_Q means little. Q is 2.85783 for ²H, −25.58 for ¹⁷O, 772 for ¹¹⁵In, 107 for ⁷¹Ga and 122 for ⁶⁷Zn, in mb (Pyykkö, Mol. Phys. 116, 1328, 2018), the last good to 8%. The cores are frozen, so their polarisation is left out. The atoms described are any H, any hydroxyl's O, the nearest metal to any H on metal and, where electrons are trapped, the nearby metal or pair of metals whose spheres gain most s electrons in r²SCAN. Beside an H, those must also match the metals that hold the electrons in our DFT code. If that leaves no O or no metal, the most changed one is added, which is that within 4 Å whose 1s level the defect moves most, up or down. In, Ga and Zn count as bonded to O within 2.65, 2.35 and 2.5 Å, and to H within 2.45, 2.2 and 2.25, and H to O within 1.3.", "film's_making": "The film is modelled by 8 cubic, periodic and stoichiometric cells of 180 atoms, with no surface and no hydrogen of their own. A learned potential cooled each from a melt, at 10 K/ps from 1,900 to 700 K, at no pressure. r²SCAN relaxed the cells to zero pressure, though a cube keeps a shear stress of about 1 GPa, and aged them: it put a vacancy (neutral, and +2) or a proton at each O, or a hydride beside each metal atom, relaxed, undid that and relaxed again, and kept any form that was over 0.04 eV lower with no O–O or metal–metal bond. A wider search can still find lower ones. A sputtered or ALD film isn't made so, and its structure may differ.", "known_errors": "Against PySCF's r²SCAN with all electrons in 11 small molecules, the gradients at In, Ga and Zn were on average 10 to 12% too small with the usual potentials, and 2 to 4% with semicore ones, which free the next s and p shells. With either they were about 4% too small at O, and 3% too large at H. In four cells of amorphous InGaZnO₄, semicore potentials raised In's by 10%, Ga's by 9% and Zn's by 4%. No value here is corrected for that. In five defects' cells with the usual potentials, a cutoff of 600 eV or four k-points moved an element's in r²SCAN by under 1% on average. No larger cell was tried, and no second code has repeated a film.", "lab_check": "Against seven measured couplings of Zn, Ga and O in crystalline oxides and hydroxides, r²SCAN's median miss was 20%, which misses our bar of 15%, LAK's 20% and HSE06's 18%. r²SCAN's were 20 to 26% too small at three Ga, 43% at the one Zn, and up to 17% too large at three O. With semicore potentials, which we tried afterwards, its median miss was 18%. We found none at In or H, or in a film.", "series": "Quadrupole couplings: single H atoms in oxygen vacancies in amorphous In–Ga oxide (In:Ga = 1:2)", "cell": {"name": "cell 7, site 105", "atoms_with_no_defect": "In24 Ga48 O108", "side_Å": 13.11, "film's_density_g/cm³": 5.82}, "charge": "−1", "hydrogen_is": "H on metal", "metals_about_the_vacant_site_in_the_perfect_film": "Ga3", "atoms_within_4_Å_of_the_defect_or_described_below,_by_their_numbers_in_this_cell,_xyz_in_Å": "the vacant site: -0.35 -0.41 -0.22; H 179: 0.00 0.00 0.00; Ga 68: 1.12 0.49 -0.93; Ga 57: -1.32 -2.43 -0.39; Ga 67: -2.49 0.44 0.67; O 86: -2.38 -1.40 0.80; Ga 29: -0.83 -1.38 -2.48; O 144: 0.79 2.07 1.29; O 151: -1.80 1.77 -0.48; O 135: 0.90 -0.51 -2.60; O 87: 2.59 -0.68 -0.37; O 78: -1.48 0.73 2.19; O 142: 1.36 -1.27 2.17; Ga 42: -0.26 -0.53 2.80; Ga 49: -0.53 2.84 0.32; Ga 56: 1.71 -2.34 0.56; O 165: 0.02 -3.21 0.72; O 147: 1.64 2.01 -1.76; O 84: -1.75 -0.09 -3.30; O 124: 1.86 -3.05 -1.29", "about_this_form": ["A wider search in r²SCAN has since found a lower form at this site and charge.", "Its H is bonded as at charge +1, and metals nearby trap the two further electrons. Except in Ga-rich films with no In, such forms nearly always lie over their site's form at +1 in HSE06, even with the Fermi level at the conduction edge.", "The film doesn't go back once this defect is undone, so its changes include a lasting rearrangement."], "nuclei": [{"nucleus": "²H of atom 179", "is": "an H on metal", "neighbours_(and_how_many_O_each_metal_has)": "Ga at 1.54 Å (3 O); nearest O at 2.57 and 2.57 Å", "C_Q_MHz": {"r²SCAN": 0.085, "LAK": 0.088, "HSE06": 0.086}, "η": {"r²SCAN": 0.06, "LAK": 0.06, "HSE06": 0.06}}, {"nucleus": "¹⁷O of atom 165", "is": "the most changed O within 4 Å", "neighbours_(and_how_many_O_each_metal_has)": "Ga at 1.90 Å (3 O), Ga at 1.91 Å (5 O), In at 2.14 Å (6 O)", "from_the_defect_Å": 2.98, "in_the_perfect_film": "Ga at 1.88 Å (4 O), Ga at 1.98 Å (5 O), In at 2.22 Å (6 O), In at 2.61 Å (6 O)", "moved_from_there_Å": 0.23, "in_the_perfect_film_in_r²SCAN": {"C_Q_MHz": 3.93, "η": 0.47}, "C_Q_MHz": {"r²SCAN": 5.63, "LAK": 5.3, "HSE06": 5.81}, "η": {"r²SCAN": 0.3, "LAK": 0.29, "HSE06": 0.28}}, {"nucleus": "⁷¹Ga of atom 68", "is": "the nearest metal to an H on metal", "neighbours": "O at 1.81, 1.95 and 1.96 Å; H at 1.54 Å; nearest metal Ga at 3.11 Å", "from_the_defect_Å": 1.54, "in_the_perfect_film": "O at 1.85, 1.86, 1.98, 2.08 and 2.10 Å; nearest metal Ga at 2.96 Å", "moved_from_there_Å": 0.24, "in_the_perfect_film_in_r²SCAN": {"C_Q_MHz": -28.2, "η": 0.18}, "C_Q_MHz": {"r²SCAN": -38.8, "LAK": -39.1, "HSE06": -40.1}, "η": {"r²SCAN": 0.4, "LAK": 0.4, "HSE06": 0.4}}, {"nucleus": "⁷¹Ga of atom 57", "is": "a metal with a share of the trapped electrons", "neighbours": "O at 1.90, 1.90 and 1.91 Å; nearest metal Ga at 2.39 Å", "from_the_defect_Å": 2.25, "in_the_perfect_film": "O at 1.85, 1.87, 1.88 and 1.89 Å; nearest metal Ga at 2.90 Å", "moved_from_there_Å": 0.4, "s_electrons_gained_in_r²SCAN": 0.13, "in_the_perfect_film_in_r²SCAN": {"C_Q_MHz": -15.8, "η": 0.63}, "C_Q_MHz": {"r²SCAN": -20.7, "LAK": -22.3, "HSE06": -21.9}, "η": {"r²SCAN": 0.33, "LAK": 0.31, "HSE06": 0.33}}, {"nucleus": "⁷¹Ga of atom 29", "is": "a metal with a share of the trapped electrons", "neighbours": "O at 1.78, 1.93 and 1.94 Å; nearest metal Ga at 2.39 Å", "from_the_defect_Å": 2.5, "in_the_perfect_film": "O at 1.77, 1.86, 1.86 and 1.93 Å; nearest metal Ga at 3.15 Å", "moved_from_there_Å": 0.99, "s_electrons_gained_in_r²SCAN": 0.09, "in_the_perfect_film_in_r²SCAN": {"C_Q_MHz": -21.6, "η": 0.35}, "C_Q_MHz": {"r²SCAN": -27.8, "LAK": -28.8, "HSE06": -29.2}, "η": {"r²SCAN": 0.08, "LAK": 0.09, "HSE06": 0.09}}], "other_atoms_within_4_Å": {"columns": "the atom (and its neighbours), its distance from the defect in Å, C_Q in MHz in the perfect film in r²SCAN, the same here in r²SCAN, LAK and HSE06, and η here in r²SCAN", "rows": ["Ga 67 (4 O, was 5 O) 2.47 15.6 29.4 29.3 30.1 0.47", "O 86 (Ga3) 2.48 6.16 6.09 5.71 6.26 0.34", "O 144 (In2Ga, was InGa2) 2.57 4.03 3.45 3.31 3.54 0.95", "O 151 (InGa2) 2.57 4.17 4.39 4.11 4.53 0.19", "O 135 (In2Ga2) 2.68 -1.53 -1.94 -1.77 -1.98 0.40", "O 87 (InGa3) 2.70 3.76 3.70 3.56 3.75 0.60", "O 78 (InGa2) 2.74 5.20 5.25 4.94 5.43 0.66", "O 142 (Ga3) 2.86 6.42 6.54 6.20 6.66 0.14", "Ga 42 (4 O) 2.86 23.2 18.4 18.5 19.0 0.96", "Ga 49 (4 O) 2.91 -15.1 -19.6 -19.7 -20.4 0.83", "Ga 56 (5 O) 2.93 -10.7 12.0 12.1 12.3 0.65", "O 147 (InGa2) 3.14 -5.13 -5.29 -5.04 -5.44 0.43", "O 84 (Ga2) 3.40 -6.94 -6.37 -5.82 -6.70 0.12", "O 124 (In3Ga) 3.60 -1.91 2.86 2.66 2.98 0.72"]}, "run_times": ["r²SCAN ground state, with core levels and field gradients, in VASP, 2 runs (180 atoms): 566 to 630 s each on 16 vCPUs (Intel Xeon).", "LAK ground state, with core levels and field gradients, in VASP (180 atoms): 1,097 s on 16 vCPUs (AMD EPYC).", "HSE06 ground state, with core levels and field gradients, in VASP (180 atoms): 3,656 s on 16 vCPUs (AMD EPYC)."]}